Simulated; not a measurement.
{"formula": "Ba3SiN3", "space_group": "Cmce", "property": "orbital make-up of the electronic states", "method": {"name": "r²SCAN+rVV10, with Löwdin's projections of the states", "program": "our DFT code", "known_error": "In our tests on 61 crystals, our DFT code and VASP agreed within 0.05 eV on a centre and 1 point on a share nine times in ten, but another choice of orbitals often changes a share by 10 to 60% of itself, and typically moves a centre by 0.1 eV, or by 0.3 for an early metal's d and 0.7 for a metal's p."}, "notes": ["Our DFT code projects the states on free atoms' orbitals, made orthogonal by Löwdin's method, and our own script averages over energy, so counts and shares are approximate.", "A shell's centre is the mean energy of the middle 80% of its filled states, over all its element's atoms, and its marks are the means around their 10% and 90% points. Its count includes its share of the bonds, so a formally empty shell has one too.", "What a shell has below the lowest energy that is counted, as in the 2s bands of N, O and F, is left out, so its count can be short.", "Energies are from the Fermi level, and states are counted down to −12 eV, or −17 for Ba 5p. A shell may have gaps between its marks, so its centre is a mean and needn't be a level. Weight in a distant band can pull a mark far out, and the centre too.", "Densities of states are of both spins, and are converged to about 5%, except beside narrow peaks and in dips. Those at the Fermi level are averaged over about 0.1 eV, so beside a steep edge they take in its tail.", "The rest of the states lies in shells that aren't named, such as most elements' outer s, or in no orbital, as between the atoms. Most metals' empty p shells aren't projected on, so their neighbours' counts and shares take in part of that weight.", "The empty d shell of Ba is projected on for the shares, and not for the counts.", "The d shell of Ba is wide enough to take in part of the neighbours' states, so its weight at the Fermi level can be too high.", "These states are calculated without spin–orbit coupling, which would split Ba 5p."], "values": {"filled_shells": {"Ba 5p": {"electrons_per_atom": 5.9, "centre_eV": -13.63, "lower_mark_eV": -14.8, "upper_mark_eV": -12.5}, "Si 3p": {"electrons_per_atom": 1.0, "centre_eV": -4.56, "lower_mark_eV": -5.5, "upper_mark_eV": -3.0}, "N 2p": {"electrons_per_atom": 4.6, "centre_eV": -2.83, "lower_mark_eV": -5.5, "upper_mark_eV": -1.5}}, "states_at_the_fermi_level_per_eV_per_atom": 0.17, "mean_states_per_eV_per_atom_in_ranges_from_the_fermi_level": {"−1.5 to 0 eV": 0.2, "−0.3 to 0 eV": 0.15, "0 to 0.3 eV": 0.19, "0 to 1.5 eV": 0.37}, "shares_at_the_fermi_level_percent": {"Ba 5d": 55, "N 2p": 7, "Si 3p": 1, "the rest": 37}, "states_at_the_fermi_level_per_eV_per_atom_of_its_element": {"Ba 5d": 0.21, "Si 3p": 0.007, "N 2p": 0.028}}, "structure": {"cell": {"a": 23.003, "b": 6.605, "c": 9.42}, "sites": [["Ba", "8f", 0, 0.0837, 0.1715], ["Ba", "16g", 0.1496, 0.2406, 0.355], ["Si", "8d", 0.4473, 0, 0], ["N", "8f", 0, 0.1783, 0.4392], ["N", "16g", 0.0951, 0.1053, 0.6355]], "relaxed_in": "r²SCAN+rVV10", "starting_structure": "a calculated one from the Alexandria database"}, "ground_state": {"method": "r²SCAN+rVV10", "program": "our DFT code", "energy_above_hull_meV_per_atom": 73, "magnetic_order": "none"}, "notes_on_the_results": {"notes": ["Within 1.5 eV of the Fermi level the density of states, per eV and atom and averaged over about 0.1 eV, is highest (0.84) at the lower end of that range. Within 1.5 eV of the Fermi level it is lowest (0.058) at −1.10 eV."]}, "run_times": {"this_property": ["Our DFT code, r²SCAN+rVV10 single point with density of states, 2 runs (28 atoms, 144 k-points, 847-point k-mesh for the density of states): 2.1 to 2.2 min each on 16 vCPUs (AMD EPYC).", "Of these, the runs added for the analysis of the shells (methods run: r²SCAN+rVV10) used 35 vCPU-minutes.", "Of these, the runs added for the analysis of the Fermi level (methods run: r²SCAN+rVV10) used 34 vCPU-minutes.", "A calculation may also rest on runs that weren't added for it."]}}